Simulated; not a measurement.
{"formula": "LaMgAuTe3", "space_group": "P2_1/m", "property": "electric field gradients and quadrupole couplings", "method": {"name": "r²SCAN+rVV10", "program": "dft", "known_error": "These runs use's own PAW data, which differ from the ground state's."}, "notes": ["The gradients are for atoms at rest. Vzz is the tensor's principal value of largest size. A coupling is the size of eQVzz/h, for the isotope's tabulated quadrupole moment Q (Stone, IAEA, INDC(NDS)-0833, 2021). A site's number counts its element's sites in the structure's order.", "Spin–orbit coupling is left out, which can move the gradients at and beside Au and Te. In our tests it moved some heavy elements' by next to nothing, and Bi's in Bi₂Se₃ by over half.", "The remaining notes are on the crystal's structure and ground state.", "The ground state's two gaps alone don't show whether spin–orbit coupling has inverted the bands.", "Without spin–orbit coupling, a narrow gap in r²SCAN+rVV10 of a compound of Sb, Te, Hg or Tl can be too wide as well as too narrow."], "caution": "Some of these results are doubtful; see the notes after them.", "values": {"sites": {"La": {"Vzz_1e21_V_per_m2": -6.69, "asymmetry": 0.79, "isotope": "139La", "quadrupole_coupling_size_MHz": 33.3, "highest_NQR_line_MHz": 6.67}, "Mg": {"Vzz_1e21_V_per_m2": 0.21, "asymmetry": 0.59, "isotope": "25Mg", "quadrupole_coupling_size_MHz": 1.03, "highest_NQR_line_MHz": 0.291}, "Au": {"Vzz_1e21_V_per_m2": 8.21, "asymmetry": 0.48, "Vzz_axis": "towards a neighbouring Te", "isotope": "197Au", "quadrupole_coupling_size_MHz": 109, "highest_NQR_line_MHz": 56.3}, "Te1": {"Vzz_1e21_V_per_m2": 21.9, "asymmetry": 0.29}, "Te2": {"Vzz_1e21_V_per_m2": -3.8, "asymmetry": 0.96}, "Te3": {"Vzz_1e21_V_per_m2": 34.4, "asymmetry": 0.7}}}, "structure": {"cell": {"a": 8.29, "b": 4.287, "c": 9.812, "beta": 100.94}, "sites": [["La", "2e", 0.1874, 0.25, 0.267], ["Mg", "2e", 0.6606, 0.25, 0.1538], ["Au", "2e", 0.0791, 0.25, 0.5793], ["Te", "2e", 0.0931, 0.25, 0.8637], ["Te", "2e", 0.5826, 0.25, 0.8524], ["Te", "2e", 0.714, 0.25, 0.4707]], "relaxed_in": "r²SCAN+rVV10", "starting_structure": "a calculated one from the Alexandria database"}, "ground_state": {"method": "r²SCAN+rVV10", "program": "dft", "energy_above_hull_meV_per_atom": 67, "magnetic_order": "none"}, "notes_on_the_results": {"notes": ["By Löwdin's projections in the DFT code, Au's d orbitals hold 9.74 electrons, and dxy + dx²−y² − (dxz + dyz)/2 − dz² is 0.00, with z along the axis of Vzz. These counts move charge from anions to cations, so they compare only between sites with like neighbours, and to about 0.03 electron. A positive imbalance makes Vzz more positive, but uneven p orbitals, which aren't counted, often outweigh it.", "The gradient at Au is less sure than the known error says. Those of linear gold(I) were 11 to 38% too small, and those of square-planar gold(III) up to 1.9 mm/s off, most of all where the measured one is near zero.", "Where the asymmetry is near 1, Vzz's sign and axis say little."]}, "run_times": {"this_property": ["r²SCAN+rVV10 single point with electric field gradients (12 atoms, 120 k-points): 56 s on 4 vCPUs (Intel Xeon).", "r²SCAN+rVV10 single point (12 atoms, 120 k-points): 15 s on 16 vCPUs (AMD EPYC).", "Together these used 7.7 vCPU-minutes."]}}